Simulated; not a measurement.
{"what": "The least recoil energy that knocks In off a surface, as in sputtering and in the ion step of plasma atomic layer etching", "surface": "bare In₀.₅Ga₀.₅As(110)", "kick": "It's given to the In atom, 25° from the outward normal, towards one azimuth that was drawn at random from those with no atom straight ahead.", "series": "Other records change the material, its ending, the modifier, its coverage, the kicked atoms or the angle.", "method": "Born–Oppenheimer molecular dynamics in plane-wave PAW DFT, with r²SCAN in VASP, a cutoff of 400 eV and no dipole correction. It has a shifted 2×2 mesh, Gaussian smearing of 0.08 eV, whose free energy it follows, and the PAW files As, Ga_d and In_d.", "search": "The kicked atoms are given one common velocity, and the rest start still, at 0 K. Velocity Verlet moves them on VASP's forces, with no thermostat and a time step that keeps each move under about 0.1 Å. As bonds stretch, the electrons are solved again from spin-polarised starts, and a lower state is taken. A trial near the threshold then goes back to about where that state became the lower. The energy that it still gains is added to the outward motion of the kicked atoms and their ligands. A trial ends once the leading atom has turned back, or has come clear, with whatever it carries, by 2.5 Å more than the covalent radii's sum and at least 4 Å, or by 0.8 Å less once it's over the whole slab and pulled by under 0.2 eV/Å. One that does neither in 1.6 ps or 700 steps, or that nears the slab's next image, counts as not leaving. One that is clear counts as leaving if it has energy to spare. That is its kinetic energy along the normal, less the binding that remains and the numerical drift of the total energy, of which a hot molecule, or one with atoms that weren't kicked, is charged only its rise's share. The binding comes from the slab and the fragment calculated apart, each neutral and as it stands. Kicks are tried until one that takes it off and one that doesn't lie within 6%. That assumes that a stronger kick never does less, which can fail where the atom runs into others or can take them with it. Where that seemed likely, a weaker kick was tried too.", "limits": "This is one site and one direction, and counts only the first flight. What leaves is taken to be neutral, and the electrons stay in their lowest state that was found. Their total spin is free to change, which a real flight may be too quick for, and would then cost more. There are no vibrations, which would spread the threshold, and no spin–orbit coupling, which would lower it for a heavy open-shell atom. It isn't the ion energy at which sputtering begins, since an ion passes on only part of its energy, and that has to be turned outwards.", "check_against_measurements": "Three thresholds in r²SCAN were checked against electron-beam damage. A threshold's largest part is the energy to free an atom, which was checked by 24 elements' cohesive energies, without zero-point or spin–orbit terms. In r²SCAN those are a mean of 0.36 eV (6%) off, and the differences between elements 0.51 eV (25%), of which 94% have the right sign. The three thresholds meet the marks that were set beforehand, and those differences miss theirs, of 20%. Neither check has a surface of this sort, so it's unchecked.", "slab": "Ga₁₅In₁₅As₃₀, over 146 Å². The slab was cut from the bulk crystal, with 5 atomic layers and a bare, relaxed back. The lowest 2 are held. The alloy is modelled as ordered, with alternate cube planes of In and Ga, so that the two alternate along the face's chains. Its lattice is r²SCAN+rVV10's, from our DFT code. Its free atoms were relaxed in r²SCAN in VASP, to a largest force of 0.04 eV/Å.", "threshold_in_r²SCAN": {"eV": 6.14, "between_eV": [6.123, 6.46], "found": "where the spare energy vanishes, by interpolation", "the_In_leaves_just_above_it_as": "In", "ratio_to_the_frozen_removal_energy": 1.15, "note": "After a kick of 6.123 eV, In comes clear, but too slowly along the normal to get away. It then still has 0.7 eV of sideways motion, and wasn't followed further, so it might bounce off, and a kick under this threshold remove it in the end."}, "the_kicked_atoms": {"about": "In r²SCAN, before the kick. Bonds are judged by distance, up to 1.25 times the covalent radii's sum, but none is counted between a compound's cations, and only one for an H on a non-metal. Bader's charges scatter by about 0.1 e between like atoms.", "kicked_mass_Da": 114.8, "depth_of_the_In_under_the_highest_atom_Å": 0.71, "bonds_to_the_rest_Å": {"In–As": [2.6, 2.6, 2.61]}, "Bader_charges_e": {"the_kicked_In": 0.72, "mean_of_the_atoms_that_hold_it": {"As": -0.68}}, "the_slab's_gap_on_these_k_points_eV": 1.65}, "frozen_removal_energy": {"about": "The energy to take the kicked atoms far away with every atom frozen, theirs and the slab's, as single points on the r²SCAN structure. The slab and the free atoms are each neutral, and each the lowest that a few starting spins led to. The other methods start from r²SCAN's electronic states, and only rVV10 has long-range dispersion. Nothing relaxes, so it's more than a desorption energy.", "eV": {"r²SCAN": 5.33, "r²SCAN+rVV10": 5.56, "PBEsol": 5.65, "RPBE": 4.43, "HSE06": 5.3}, "the_methods": "agree that it costs energy", "spread_eV": 1.22, "spread_%_of_r²SCAN's": 22.9, "moments_in_r²SCAN_μB": {"free In": 1, "the slab that is left": 1.0}}, "trials_in_r²SCAN": [{"kick_eV": 6.123, "outcome": "In comes clear, but would fall back", "after_fs": 277, "steps_calculated": 66, "highest_rise_Å": 4.81, "kinetic_energy_along_the_normal_eV": 0.61, "binding_that_remains_eV": 0.55, "spare_eV": -0.01, "drift_of_the_total_energy_%_of_the_kick": 1.0}, {"kick_eV": 6.46, "outcome": "In leaves", "after_fs": 269, "steps_calculated": 68, "highest_rise_Å": 5.02, "kinetic_energy_along_the_normal_eV": 0.82, "binding_that_remains_eV": 0.45, "spare_eV": 0.26, "gained_by_changes_of_spin_state_eV": 0.01, "drift_of_the_total_energy_%_of_the_kick": 1.6}, {"kick_eV": 7.108, "outcome": "In leaves", "after_fs": 227, "steps_calculated": 64, "highest_rise_Å": 4.91, "kinetic_energy_along_the_normal_eV": 1.37, "binding_that_remains_eV": 0.67, "spare_eV": 0.62, "gained_by_changes_of_spin_state_eV": 0.01, "drift_of_the_total_energy_%_of_the_kick": 1.2}, {"kick_eV": 8.557, "outcome": "In leaves", "after_fs": 203, "steps_calculated": 67, "highest_rise_Å": 5.22, "kinetic_energy_along_the_normal_eV": 2.46, "binding_that_remains_eV": 0.68, "spare_eV": 1.73, "gained_by_changes_of_spin_state_eV": 0.02, "drift_of_the_total_energy_%_of_the_kick": 0.5}], "the_slowest_flight_that_left": {"about": "In r²SCAN, after the kick of 6.46 eV. The rise, the kinetic energy and the pull are along the normal, for the centre of mass of the kicked atoms with any ligands that hung on them, less any that have broken away. Their moment is that within the PAW spheres, which hold only part of it.", "columns": ["fs", "rise_Å", "kinetic_energy_eV", "the_cell's_potential_energy_eV", "pull_back_eV_per_Å", "moment_μB"], "rows": [[19.12, 0.56, 4.75, 0.62, 1.79, 0.0], [37.14, 1.04, 3.77, 1.66, 2.15, 0.0], [57.15, 1.52, 3.15, 2.2, 0.87, 0.1], [82.14, 2.08, 2.76, 2.55, 0.76, 0.03], [104.88, 2.55, 2.38, 2.96, 0.86, 0.02], [129.34, 3.02, 1.99, 3.41, 0.82, 0.01], [160.41, 3.55, 1.56, 3.9, 0.75, 0.0], [194.37, 4.07, 1.18, 4.27, 0.7, 0.0], [231.06, 4.55, 0.93, 4.35, 0.37, 0.1], [269.48, 5.02, 0.82, 4.32, 0.12, 0.15]], "hardest_pull_eV_per_Å": 2.15, "at_a_rise_of_Å": 1.04, "as_In_comes_clear": {"angle_from_the_normal_deg": 44, "kinetic_energy_of_its_sideways_motion_eV": 0.74, "kinetic_energy_of_the_slab_eV": 0.69, "largest_move_of_an_atom_of_the_slab_Å": 1.05}}, "least_energy_of_a_particle_that_could_give_the_kick": {"about": "By the kinematics of one elastic head-on collision, from the r²SCAN threshold. They hold only for one direct hit from behind the atom, as by an electron that has crossed a thin foil, and aren't thresholds for a plasma's ions.", "an_ion_eV": {"He": 47.1, "Ne": 12.1, "Ar": 8.01, "Kr": 6.29, "Xe": 6.16}, "an_electron_keV": 257.0}, "tests_of_the_method": {"The frozen removal energy in r²SCAN on a Γ-centred 3×3 mesh": {"eV": 5.32, "difference_eV": -0.01, "difference_%": -0.1}}, "structure": {"about": "In Å, with atoms counted from 0.", "cell": [[10.16, 0.0, 0.0], [-0.061, 14.347, 0.0], [0.0, 0.0, 23.0]], "symbols": ["As", "As", "As", "In", "In", "In", "Ga", "Ga", "Ga", "As", "As", "As", "As", "As", "As", "In", "In", "In", "Ga", "Ga", "Ga", "As", "As", "As", "As", "As", "As", "In", "In", "In", "Ga", "Ga", "Ga", "As", "As", "As", "As", "As", "As", "In", "In", "In", "Ga", "Ga", "Ga", "As", "As", "As", "As", "As", "As", "In", "In", "In", "Ga", "Ga", "Ga", "As", "As", "As"], "positions": [[9.29, 2.441, 2.0], [2.495, 7.223, 2.001], [5.863, 12.005, 2.002], [0.324, 0.246, 2.726], [3.692, 5.027, 2.726], [7.057, 9.808, 2.729], [7.025, 2.679, 2.833], [0.23, 7.46, 2.834], [3.598, 12.243, 2.835], [6.235, 4.884, 2.186], [9.6, 9.665, 2.185], [2.868, 0.101, 2.187], [9.26, 5.927, 4.338], [2.467, 10.711, 4.339], [5.894, 1.146, 4.337], [0.028, 3.471, 4.278], [3.393, 8.253, 4.278], [6.761, 13.036, 4.279], [6.785, 5.884, 4.382], [-0.008, 10.668, 4.379], [3.418, 1.102, 4.382], [6.013, 8.226, 4.495], [9.381, 13.01, 4.493], [2.648, 3.445, 4.492], [9.305, 9.553, 6.452], [2.503, 14.337, 6.452], [5.932, 4.77, 6.451], [0.051, 7.089, 6.49], [3.41, 11.871, 6.498], [6.849, 2.306, 6.493], [6.819, 9.469, 6.491], [0.017, 14.256, 6.494], [3.444, 4.689, 6.494], [6.042, 11.833, 6.543], [9.476, 2.279, 6.552], [2.679, 7.056, 6.544], [9.275, 13.09, 8.499], [2.54, 3.534, 8.503], [5.911, 8.31, 8.497], [0.023, 10.635, 8.724], [3.441, 1.072, 8.718], [6.807, 5.849, 8.721], [6.809, 13.014, 8.605], [0.075, 3.463, 8.622], [3.443, 8.238, 8.606], [6.069, 1.013, 8.644], [9.434, 5.804, 8.645], [2.649, 10.587, 8.657], [9.468, 2.603, 10.817], [2.673, 7.394, 10.807], [6.052, 12.172, 10.811], [0.3, 0.252, 10.285], [3.669, 5.047, 10.286], [7.033, 9.819, 10.286], [7.123, 2.589, 10.164], [0.329, 7.381, 10.158], [3.701, 12.165, 10.181], [6.142, 4.646, 10.998], [9.509, 9.432, 11.0], [2.715, 14.224, 11.0]], "held_atoms": [0, 1, 2, 3, 4, 5, 6, 7, 8, 9, 10, 11, 12, 13, 14, 15, 16, 17, 18, 19, 20, 21, 22, 23], "kicked_atoms": [51], "direction_of_the_kick": [-0.016, -0.422, 0.906], "moves_of_over_0.2_Å_by_the_end_of_the_trial_at_6.46_eV": {"As 33": [0.13, 0.13, 0.14], "As 36": [0.21, 0.58, 0.41], "In 39": [-0.01, 0.32, 0.11], "In 40": [-0.08, -0.2, 0.11], "Ga 42": [0.23, 0.12, 0.2], "As 48": [-0.13, -0.92, -0.49], "As 50": [0.18, -0.09, 0.1], "In 51": [-0.66, -2.97, 5.02], "Ga 56": [0.25, -0.06, 0.01], "As 59": [-0.31, -0.42, -0.13]}}, "run_times": ["r²SCAN relaxation in VASP (60 atoms): 1,034 s on 32 vCPUs (AMD EPYC).", "single point in VASP (r²SCAN), 8 runs (59 to 60 atoms): 151 to 1,757 s each on 32 vCPUs (AMD EPYC, Intel Xeon).", "single points of a free atom or molecule in VASP, in several spin states (r²SCAN) (1 atoms): 41 s on 16 vCPUs (Intel Xeon).", "a leg of a r²SCAN trajectory in VASP, 16 runs (60 atoms): 4,502 to 6,066 s each on 32 vCPUs (AMD EPYC, Intel Xeon).", "single points in VASP (r²SCAN, r²SCAN+rVV10, PBEsol, RPBE), 2 runs (59 to 60 atoms): 332 to 1,073 s each on 32 vCPUs (AMD EPYC).", "single points of a free atom or molecule in VASP, in several spin states (r²SCAN, r²SCAN+rVV10, PBEsol, RPBE) (1 atoms): 55 s on 16 vCPUs (AMD EPYC).", "r²SCAN single point in VASP, with Bader's charges by critic2 (60 atoms): 187 s on 32 vCPUs (AMD EPYC).", "single points in VASP (r²SCAN, HSE06), 2 runs (59 to 60 atoms): 4,083 to 10,830 s each on 32 vCPUs (AMD EPYC, Intel Xeon).", "single points of a free atom or molecule in VASP, in several spin states (r²SCAN, HSE06) (1 atoms): 49 s on 16 vCPUs (Intel Xeon)."]}